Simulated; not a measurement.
{"formula": "Al2TiBr8", "space_group": "Pnnm", "property": "magnetic ground state among collinear orders", "method": {"name": "r²SCAN+U+rVV10 (U = 1.4 eV on Ti)", "program": "dft", "known_error": "On oxides and halides with a U in our tests, it told rightly whether a magnet has a net moment or is an antiferromagnet in 158 of 184, missed measured ordered moments by 0.3 μB on average, and gave an order to 10 of 11 that really have none."}, "notes": ["The moments are spins alone, and a site's is that within a sphere whose radius is about 0.4 of its atom's shortest bond.", "In our tests on five chlorides and bromides, the gap in r²SCAN with a U was up to 1.5 eV too narrow."], "caution": "Some of these results are doubtful; see the notes after them.", "structure": {"cell": {"a": 6.307, "b": 13.265, "c": 8.046}, "sites": [["Al", "4g", 0.3974, 0.1786, 0], ["Ti", "2a", 0, 0, 0], ["Br", "4g", 0.2323, 0.8247, 0], ["Br", "4g", 0.2803, 0.3398, 0], ["Br", "8h", 0.2376, 0.5874, 0.2747]], "relaxed_in": "r²SCAN+U+rVV10 (U = 1.4 eV on Ti)", "starting_structure": "a measured one from the Crystallography Open Database"}, "values": {"magnetic_order": "antiferromagnetic", "kind_of_order_is_decided_in_this_method": true, "net_moment_μB_per_formula_unit": 0.0, "site_moments_μB": {"Ti": [1.63, -1.63]}, "list_of_orders": [{"order": "spins opposed in all of the Ti–Ti pairs at 6.31 Å, none at 8.05 Å and half at 8.37 Å", "energy_meV_per_magnetic_atom": -1.5}, {"order": "the ground state's order (spins opposed in all of the Ti–Ti pairs at 6.31 Å, all at 8.05 Å and half at 8.37 Å)", "energy_meV_per_magnetic_atom": -1.4}, {"order": "parallel spins", "energy_meV_per_magnetic_atom": 0}, {"order": "spins opposed in none of the Ti–Ti pairs at 6.31 Å, all at 8.05 Å and half at 8.37 Å", "energy_meV_per_magnetic_atom": 0.0}]}, "ground_state": {"method": "r²SCAN+U+rVV10", "program": "dft", "energy_above_hull_meV_per_atom": 0}, "notes_on_the_results": {"notes": ["By their coarse meshes of k-points, the list's energies can be several meV off.", "The crystal's relaxation began in space group Pnn2 with 22 atoms in the primitive cell, and ended within 0.03 Å of the higher symmetry of space group Pnnm.", "Spins are opposed in all of the Ti–Ti pairs at 6.31 Å and in all at 8.05 Å. The spins form alternating (101) layers, 5.0 Å apart.", "This is the lowest state found from 12 collinear starts. The list's distances and energies, per Ti, are from rougher runs with fewer k-points, on the structure relaxed from parallel spins. With the two compared states relaxed and with the full k-points, this state lies 1.5 meV per Ti below parallel spins. The list leaves out further states, from +0.1 up.", "The electrons with a U may settle in several states, and this is the lowest that a search found in this cell."]}}